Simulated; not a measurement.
{"formula": "BiPO4", "space_group": "P2_1/c", "property": "point defect", "of": {"defect": "Pm on Bi's site"}, "method": {"name": "r²SCAN supercell at one k-point, searched from several starting structures in PBEsol, corrected for its size, and set against HSE06's band edges, with the 4f electrons of Pm held in the core, as many as Pm³⁺ has", "program": "VASP 6.6.1, with our DFT code for the band edges and the permittivity, and pydefect 0.10.1 for the correction", "known_error": "This sort of defect wasn't checked systematically, but donors' levels deeper than 0.1 eV were 0.4 eV from measured ones on average, and anion vacancies' 0.6 eV; any level at which the 4f shell of Pm gains or loses an electron is missing, and so is any charge that needs one; formation energies were 0.5 eV off for Schottky and Frenkel pairs, nearly all in halides, and a like calculation of neutral oxygen vacancies was 0.8 eV off."}, "notes": ["Charges from +2 to −2 were calculated, in a supercell of 72 atoms whose images lie 9.5 Å apart. There, at one mean-value k-point, away from Γ, VASP relaxed 15 defect structures with PBEsol, and then, with r²SCAN, the best at each charge that the defect held. A relaxation stops, often at its first step in the second functional, once it is predicted to gain under 4 meV more in the first or 8 meV in the second, and that gain is counted. One that runs out of steps may have up to 50 meV left. The size correction (after Kumagai and Oba) uses a static permittivity of 21 to 72 by axis.", "The 4f electrons of Pm are held in the core, so any band edge, level or trapping that they would bring is left out.", "O₂ is taken as no richer than at 1000 K and 1 bar, and all else is at 0 K.", "An electron that might trap itself beside it wasn't sought. Only the nearest neighbours are listed, so longer bonds may be left out. In such a compound of Bi, HSE06's gap may be too wide as well as too narrow, and the levels' depths err with it. The edges' error also passes into the formation energies of charged states, and of those with a shallow or localised carrier.", "The remaining notes are on the crystal's structure and ground state.", "With spin–orbit coupling a gap in r²SCAN is usually too narrow, so it needn't be nearer the real one than the gap without."], "caution": "Some of these results are doubtful; see the notes after them.", "values": {"host_band_gap_eV": 5.33, "stable_charges": [0], "transition_levels": [], "formation_energy_with_fermi_level_at_valence_band_top_eV": {"0": 0.02}, "formation_energy_with_fermi_level_in_mid_gap_eV": 0.02, "growth_for_these_energies": {"favours_the_defect": "most", "chemical_potentials_from_elements_at_0_K_eV": {"Pm": -7.06, "Bi": 0.0}, "in_equilibrium_with": ["solid PmPO₄ (structure by analogy)"]}}, "structure": {"cell": {"a": 6.486, "b": 6.966, "c": 8.172, "beta": 126.43}, "sites": [["Bi", "4e", 0.1979, 0.1429, 0.2858], ["P", "4e", 0.315, 0.6623, 0.2018], ["O", "4e", 0.1418, 0.6577, 0.6233], ["O", "4e", 0.1814, 0.5067, 0.2393], ["O", "4e", 0.3542, 0.6014, 0.0376], ["O", "4e", 0.4072, 0.2042, 0.1155]], "relaxed_in": "r²SCAN", "starting_structure": "a calculated one from the Materials Project"}, "ground_state": {"method": "r²SCAN", "program": "our DFT code", "energy_above_hull_meV_per_atom": 0, "magnetic_order": "none"}, "notes_on_the_results": {"notes": ["Aligned by the mean electrostatic potential, HSE06's valence-band top lies 0.70 eV below r²SCAN's, and its conduction-band bottom 0.23 eV above r²SCAN's, whose gap is 4.40 eV with the supercell's settings. These values leave out spin–orbit coupling, which narrows the ground state's gap by 0.70 eV. Unless it is said below, a deep level stays put while those edges move, so its depth changes by that edge's shift.", "At a charge of 0, it has 9 O at 2.43 to 2.86 Å, where Bi had 9 O at 2.37 to 3.05 Å. At a charge of +1 the defect has the localised hole. 69% of its orbital is on one O, with 19% in all on two more O nearby. The first O's bond to P, of 1.54 Å, lengthens by 0.06 Å, its bond to Bi, of 2.42 Å, lengthens by 0.22 Å, and its bond to Pm, of 2.51 Å, lengthens by 0.17 Å.", "The following capture's numbers are only for information, and aren't settled, since the energy of one of its two charges isn't. At a charge of +1 the defect can capture an electron from the conduction-band bottom, which frees 4.63 eV. The atoms then move, by 4.4 amu^½ Å in mass-weighted distance, and give 1.26 eV to phonons, so the emission peaks at 3.38 eV. Of that relaxation, 0.40 eV is the correction for the cell's size, mostly for the ions' polarisation beyond it. The motion and its forces are only those within the cell. By the forces that set off that motion, the phonons' mean energy is 73 meV, and so the Huang–Rhys factor is 17. That makes the band 0.71 eV wide at half its height in the cold, and 0.76 eV at 300 K. The two states' parabolas cross 2.3 eV up, which is the classical barrier to capture without light. Any error in HSE06's gap passes into these energies.", "A hole traps itself beside it by 0.70 eV, and in the perfect crystal by 0.67 eV, so the defect hardly binds it, and the energy and levels at a charge of +1 aren't counted.", "These numbers aren't settled, and are only for information. With the Fermi level at the valence-band top, the formation energy came out at −0.68 eV at a charge of +1. A localised carrier's energy is from an orbital of the distorted cell without it, and moves with its band edge from r²SCAN to HSE06. Counted from the valence-band top, the runs put the level (+1/0) at 0.70 eV.", "The remaining notes are on the crystal's structure and ground state.", "Without spin–orbit coupling, a wide gap in r²SCAN of an oxide of Bi is typically within about 10% of the measured edge of absorption."]}, "run_times": {"this_property": ["Our DFT code, r²SCAN single point (24 atoms, 36 k-points): 11 s on 4 vCPUs (AMD EPYC).", "Our DFT code, HSE06 single point with band energies (24 atoms, 3×3×3 k-mesh, bands at 4 k-points): 81 s on 16 vCPUs (Intel Xeon).", "Our DFT code, r²SCAN single point with band energies (24 atoms, 72 k-points, bands at 4 k-points): 9 s on 16 vCPUs (Intel Xeon).", "Our DFT code, r²SCAN DFPT Γ-point phonons, permittivity and Born charges with their ground state (24 atoms, 36 k-points, further k-points of its own for the field's response): 58 s on 16 vCPUs (AMD EPYC).", "pydefect, finite-size charge corrections, 19 runs: 2 to 6 s each on 4 vCPUs, summing to 66 s.", "Its runs, timed or not, include those on the perfect crystal, and any on an element, but not those behind its hull of competing phases."]}}